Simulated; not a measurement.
{"formula": "La2Zn6Ge3", "space_group": "P-62m", "property": "dilute substitutional solute", "of": {"solute": "Ir"}, "method": {"name": "r²SCAN supercell, relaxed in a fixed cell and corrected for its strain", "program": "dft", "known_error": "In pure non-magnetic metals, plain r²SCAN missed 22 measured heats of solution by 0.13 eV on average and up to 0.5, 32 changes of volume by 0.6 Å³ and up to 3.8, with transition metals' the worst, and 18 bindings with a vacancy by 0.07 eV and up to 0.2, and all three heats at saturation were 0.3 to 0.7 eV too high; no compound was checked."}, "notes": ["One atom of Ir took the place of one of Zn or Ge or La in a supercell of 66 atoms that repeats every 11.3 Å, and the atoms were relaxed in the fixed cell. Each of four unlike sites was calculated.", "An element's sites are numbered in the order in which the structure lists them."], "values": {"replaces": "Zn", "site": ["Zn", "3f", 0.1873, 0, 0], "heat_of_solution_from_its_element_eV": -0.63, "chemical_potential_of_the_replaced_atom_for_that_heat_from_its_element_eV": -0.16, "heat_of_solution_at_saturation_eV": 0.43, "change_of_volume_Å3_per_solute_atom": 2.2}, "structure": {"cell": {"a": 7.673, "c": 4.136}, "sites": [["La", "2c", "1/3", "2/3", 0], ["Zn", "3f", 0.1873, 0, 0], ["Zn", "3g", 0.7111, 0, 0.5], ["Ge", "3g", 0.377, 0, 0.5]], "relaxed_in": "r²SCAN", "starting_structure": "a measured one from the Crystallography Open Database"}, "ground_state": {"method": "r²SCAN", "program": "dft", "energy_above_hull_meV_per_atom": 0, "magnetic_order": "none"}, "notes_on_the_results": {"notes": ["Its heat of solution on Zn1 is −0.63 eV, counted from fcc Ir (space group Fm-3m), so dissolving it gives off heat. That is for the growth of the host that favours the solute most, with a chemical potential, counted from the element at 0 K, of −0.16 eV for Zn, in equilibrium with solid La₂Zn₃Ge₆ from the Materials Project and solid La₃Zn₄Ge₄ from OQMD. The heat would be −0.27 eV on Zn2, 0.41 eV on Ge and 2.22 eV on La, in the growth that favours each. So those differences needn't be site preferences. The Ir prefers the site of Zn1 to that of Ge by 1.30 eV where the host is grown poorest in Zn, the site of Zn1 to that of Ge by 0.99 eV where it is poorest in Ge, and the site of Zn1 to that of Ge by 1.26 eV where it is poorest in La. At saturation the heat on Zn1 is 0.43 eV, with chemical potentials, counted from the elements at 0 K, of −1.01 eV for Ir and −0.11 eV for Zn, in equilibrium with solid LaZn₁₃ from the Materials Project, solid LaZn₃Ge from Alexandria and solid LaIrZnGe₂ from our own calculations. That heat depends on how stable solid LaZn₃Ge and solid LaIrZnGe₂ really are, for which only a predicted structure was used. The higher the heat at saturation, the less dissolves.", "With the Ir on Zn1, relaxing moves the nearest atoms: 6 Zn by 0.01 to 0.20 Å inwards; 2 Ge by 0.05 Å outwards. The Ir ends 0.11 Å off the site, and as nearest neighbours has 2 Ge at 2.52 Å and 6 Zn at 2.58 to 2.67 Å. By the cell's stress and the host's bulk modulus, each atom of Ir would swell the crystal by 2.2 Å³, or 11% of a mean atom's volume. The Ir has next to no moment.", "On Zn2 the Ir would change the volume by −0.9 Å³, and has 3 Ge at 2.46 to 2.59 Å and 4 Zn at 2.83 Å. On Ge it would change the volume by +4.2 Å³, and has 5 Zn at 2.49 to 2.58 Å. On La it would change the volume by +1.7 Å³, ends 1.48 Å off the site, and has 3 Ge at 2.51 Å, 1 La at 2.73 Å and 3 Zn at 2.80 Å.", "No site between the atoms was calculated. Each cell was relaxed again after the Ir had been pushed 0.3 Å off its place, so that no symmetry could hold it. That gained no more than 0.02 eV. A lower form may still have been missed. Zero-point motion and the entropy of vibrations are left out."]}, "run_times": {"this_property": ["Choice of a supercell: 2 s on 16 vCPUs (AMD EPYC).", "r²SCAN single point, 3 runs (11 atoms, 750 k-points): 47 to 55 s each on 4 vCPUs, summing to 2.5 min.", "r²SCAN single point, 8 runs (66 atoms): from 77 s (3×3×3 k-mesh, spin-polarised) to 3.6 min (5×5×5 k-mesh) on 16 vCPUs (AMD EPYC), summing to 20 min.", "r²SCAN relaxation in a fixed cell, 12 runs (66 atoms, 3×3×3 k-mesh): from 49 s (4 steps) to 3.1 min (6 steps) on 16 vCPUs (AMD EPYC), summing to 24 min.", "Together these used 12 vCPU-hours.", "Its runs, timed or not, include those on the perfect crystal, but not any shared ones behind its elements' energies and its competing phases."]}}